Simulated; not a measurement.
{"formula": "Zn2GeS4", "space_group": "I-42m", "property": "band gap", "method": {"name": "HSE06, without phonons or spin–orbit coupling, but for the values that name the coupling", "program": "dft", "known_error": "In our tests on 150 semiconductors to which it gave 1 to 4 eV, HSE06 missed the measured gap by 0.3 eV on average, and was up to about 1 eV too narrow in ionic ones."}, "structure": {"cell": {"a": 5.458, "c": 9.984}, "sites": [["Zn", "4d", 0, 0.5, 0.25], ["Ge", "2a", 0, 0, 0], ["S", "8i", 0.2444, 0.2444, 0.1179]], "relaxed_in": "r²SCAN", "starting_structure": "a calculated one from the Materials Project"}, "values": {"band_gap_eV": 3.62, "gap_type": "direct", "valence_top_at": "Γ", "conduction_bottom_at": "Γ", "least_direct_gap_eV": 3.62, "band_gap_with_spin_orbit_eV": 3.61}, "ground_state": {"method": "r²SCAN", "program": "dft", "energy_above_hull_meV_per_atom": 7, "band_gap_eV": 2.95, "magnetic_order": "none"}, "notes_on_the_results": {"notes": ["The gap with spin–orbit coupling is HSE06's, less the 0.01 eV that the coupling takes from the gap in r²SCAN on this structure."]}, "run_times": {"this_property": ["HSE06 single point with band energies (7 atoms, 75 k-points, bands at 4 k-points): 46 s on 16 vCPUs (AMD EPYC).", "r²SCAN+SOC single point with band energies (7 atoms, 75 k-points, with a search for the band edges): 52 s on 16 vCPUs (AMD EPYC).", "Together these used 26 vCPU-minutes.", "Of these, the runs added for a study of the band edges with spin–orbit coupling used 14 vCPU-minutes."]}}